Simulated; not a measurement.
{"formula": "Mg3Au4Ga4", "space_group": "Immm", "property": "Mössbauer parameters", "of": {"nucleus": "197Au"}, "method": {"name": "r²SCAN", "program": "dft", "known_error": "Those of linear gold(I) were 11 to 38% too small, and those of square-planar gold(III) up to 1.9 mm/s off, most of all where the measured one is near zero."}, "notes": ["Spin–orbit coupling is left out, which can move the gradients at and beside Au. In our tests it moved some heavy elements' by next to nothing, and Bi's in Bi₂Se₃ by over half.", "The line was fitted to shifts from −1.47 to +2.45 mm/s, so one outside that range may be further off."], "values": {"sites": {"Au1": {"isomer_shift_mm_per_s": null, "quadrupole_splitting_mm_per_s": -2.44, "Vzz_1e21_V_per_m2": -22.0, "asymmetry": 0.54, "Vzz_axis": "along c"}, "Au2": {"isomer_shift_mm_per_s": null, "quadrupole_splitting_mm_per_s": -2.77, "Vzz_1e21_V_per_m2": -26.1, "asymmetry": 0.05, "Vzz_axis": "along b"}}}, "structure": {"cell": {"a": 3.413, "b": 8.176, "c": 14.432}, "sites": [["Mg", "2a", 0, 0, 0], ["Mg", "4j", 0.5, 0, 0.3953], ["Au", "4h", 0, 0.2193, 0.5], ["Au", "4i", 0, 0, 0.2368], ["Ga", "8l", 0, 0.2888, 0.3283]], "relaxed_in": "r²SCAN", "starting_structure": "a calculated one from the Alexandria database"}, "ground_state": {"method": "r²SCAN", "program": "dft", "energy_above_hull_meV_per_atom": 46, "magnetic_order": "none"}, "notes_on_the_results": {"notes": ["The parameters are for atoms at rest. Velocities are for the γ ray of 77.3 keV. The splitting has the sign of eQVzz, for the ground level's tabulated quadrupole moment Q of +547 mb (Stone, IAEA, INDC(NDS)-0833, 2021). A site's number counts its element's sites in the structure's order.", "At Au1 the isomer shift comes out as +4.88 mm/s.", "At Au2 the isomer shift comes out as +4.56 mm/s.", "By Löwdin's projections in the DFT code, Au1's d orbitals hold 9.72 electrons, and dxy + dx²−y² − (dxz + dyz)/2 − dz² is +0.10, with z along the axis of Vzz; Au2's d orbitals hold 9.58 electrons, and dxy + dx²−y² − (dxz + dyz)/2 − dz² is +0.09, with z along the axis of Vzz. These counts move charge from anions to cations, so they compare only between sites with like neighbours, and to about 0.03 electron. A positive imbalance makes Vzz more positive, but uneven p orbitals, which aren't counted, often outweigh it.", "The isomer shift is against a source in Pt, from the density at the nucleus by a straight line that is fitted to the measured shifts of 12 sites. It misses those by nearly a fifth of their range, so the shift isn't given as a value."]}, "run_times": {"this_property": ["r²SCAN single point with electric field gradients (11 atoms, 1,080 k-points): 60 s on 4 vCPUs (Intel Xeon).", "r²SCAN single point with electric field gradients on a coarser k-mesh as a check (11 atoms, 480 k-points): 52 s on 4 vCPUs (Intel Xeon).", "r²SCAN single point (11 atoms, 480 k-points): 52 s on 4 vCPUs (Intel Xeon).", "Together these used 11 vCPU-minutes."]}}